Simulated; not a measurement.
{"formula": "V4WMo5", "space_group": "P4/mmm", "property": "electric field gradients and quadrupole couplings", "method": {"name": "r²SCAN", "program": "dft", "known_error": "In our tests on 74 crystals, 83 quadrupole couplings of various elements lay typically 10% from the measured ones, and within 25% four times in five, though small ones can be far off."}, "notes": ["The gradients are for atoms at rest. Vzz is the tensor's principal value of largest size. A coupling is the size of eQVzz/h, for the isotope's tabulated quadrupole moment Q (Stone, IAEA, INDC(NDS)-0833, 2021). A site's number counts its element's sites in the structure's order.", "Spin–orbit coupling is left out, which can move the gradients at and beside W. In our tests it moved some heavy elements' by next to nothing, and Bi's in Bi₂Se₃ by over half.", "We haven't compared a gradient at W with measurement, so the known error doesn't cover it."], "caution": "Some of these results are doubtful; see the notes after them.", "values": {"sites": {"V1": {"Vzz_1e21_V_per_m2": 0.16, "asymmetry": 0.0, "Vzz_axis": "along c", "isotope": "51V", "quadrupole_coupling_size_MHz": 0.199, "highest_NQR_line_MHz": 0.043}, "V2": {"Vzz_1e21_V_per_m2": -0.25, "asymmetry": 0.0, "Vzz_axis": "along c", "isotope": "51V", "quadrupole_coupling_size_MHz": 0.318, "highest_NQR_line_MHz": 0.068}, "W": {"Vzz_1e21_V_per_m2": 0.65, "asymmetry": 0.0}, "Mo1": {"Vzz_1e21_V_per_m2": -0.71, "asymmetry": 0.0, "isotope": "95Mo", "quadrupole_coupling_size_MHz": 0.376, "highest_NQR_line_MHz": 0.113}, "Mo2": {"Vzz_1e21_V_per_m2": 1.04, "asymmetry": 0.0, "isotope": "95Mo", "quadrupole_coupling_size_MHz": 0.554, "highest_NQR_line_MHz": 0.166}, "Mo3": {"Vzz_1e21_V_per_m2": -0.67, "asymmetry": 0.0, "isotope": "95Mo", "quadrupole_coupling_size_MHz": 0.355, "highest_NQR_line_MHz": 0.106}}}, "structure": {"cell": {"a": 3.083, "c": 15.363}, "sites": [["V", "2g", 0, 0, 0.2032], ["V", "2g", 0, 0, 0.401], ["W", "1a", 0, 0, 0], ["Mo", "1d", 0.5, 0.5, 0.5], ["Mo", "2h", 0.5, 0.5, 0.1038], ["Mo", "2h", 0.5, 0.5, 0.302]], "relaxed_in": "r²SCAN", "starting_structure": "a calculated one from the Alexandria database"}, "ground_state": {"method": "r²SCAN", "program": "dft", "energy_above_hull_meV_per_atom": 12, "magnetic_order": "none"}, "notes_on_the_results": {"notes": ["At V2, a coarser mesh of k-points changes the gradient by 9%.", "By Löwdin's projections, V1's d orbitals hold 3.90 electrons, and dxy + dx²−y² − (dxz + dyz)/2 − dz² is 0.00, with z along the axis of Vzz; V2's d orbitals hold 3.91 electrons, and dxy + dx²−y² − (dxz + dyz)/2 − dz² is −0.01, with z along the axis of Vzz. These counts move charge from anions to cations, so they compare only between sites with like neighbours, and to about 0.03 electron. A positive imbalance makes Vzz more positive, but uneven p orbitals, which aren't counted, often outweigh it.", "At W, Mo1, Mo2 and Mo3, a coarser mesh of k-points may change the gradient by up to a quarter, or by 0.04 × 10²¹ V/m² where it is small."]}, "run_times": {"this_property": ["r²SCAN single point with electric field gradients, 2 runs (10 atoms): 12 s (1,350 k-points) and 16 s (2,704 k-points) on 16 vCPUs (AMD EPYC).", "r²SCAN single point (10 atoms, 576 k-points): 28 s on 4 vCPUs (AMD EPYC).", "Together these used 9.3 vCPU-minutes."]}}